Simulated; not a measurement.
{"formula": "(NH4)6Sb4(SO4)3F12", "space_group": "P3", "property": "relaxed structure and ground state", "method": {"name": "LDA", "program": "dft", "in_general": "The crystal is relaxed with density functional theory in a plane-wave PAW code, using LDA, the local density approximation, with spin. DFT starts from a learned potential's guess (PET-MAD or PET-OMat) where that lies near the starting structure, and from the starting structure too where the guess goes far. A few collinear magnetic orders are tried wherever a moment survives, and the relaxation keeps the starting symmetry unless such an order lowers it. All this is at 0 K, for perfectly ordered crystals, without zero-point energy, spin–orbit coupling, a Hubbard U or long-range dispersion forces.", "caveats": ["Its PAW files were made for PBE, and in tests two programs' LDA formation energies typically differed by 0.01 eV per atom, and by 0.02 in oxides."]}, "values": {"volume_Å3_per_atom": 9.55, "density_g_per_cm3": 3.17, "formation_energy_eV_per_atom": -1.488, "band_gap_eV": 4.01, "least_direct_gap_eV": 4.01, "magnetic_order": "none"}, "structure": {"cell": {"a": 16.628, "c": 7.299}, "sites": [["N", "3d", 0.0188, 0.2728, 0], ["N", "3d", 0.0564, 0.4748, 0.7152], ["N", "3d", 0.1193, 0.7386, 0.4846], ["N", "3d", 0.2681, 0.232, 0.8067], ["N", "3d", 0.3901, 0.1175, 0.3886], ["N", "3d", 0.4552, 0.3963, 0.1695], ["H", "3d", 0.0114, 0.5655, 0.184], ["H", "3d", -0.0065, 0.2237, 0.1048], ["H", "3d", 0.026, 0.7934, 0.782], ["H", "3d", 0.0577, 0.2571, 0.9083], ["H", "3d", 0.0507, 0.4719, 0.5713], ["H", "3d", 0.0715, 0.6695, 0.5108], ["H", "3d", 0.07, 0.5391, 0.7661], ["H", "3d", 0.0607, 0.3399, 0.0515], ["H", "3d", 0.1098, 0.4625, 0.7515], ["H", "3d", 0.083, 0.775, 0.48], ["H", "3d", 0.1501, 0.7463, 0.3569], ["H", "3d", 0.1693, 0.7656, 0.5881], ["H", "3d", 0.2595, 0.1688, 0.7599], ["H", "3d", 0.2819, 0.2393, 0.9476], ["H", "3d", 0.3066, 0.0361, 0.9274], ["H", "3d", 0.3232, 0.2854, 0.7339], ["H", "3d", 0.3301, 0.114, 0.3369], ["H", "3d", 0.3931, 0.0585, 0.3498], ["H", "3d", 0.397, 0.3308, 0.1902], ["H", "3d", 0.3892, 0.1208, 0.5307], ["H", "3d", 0.4489, 0.1754, 0.3389], ["H", "3d", 0.4285, 0.0062, 0.7674], ["H", "3d", 0.5067, 0.4098, 0.266], ["H", "3d", 0.4813, 0.4007, 0.0379], ["Sb", "1a", 0, 0, 0.0132], ["Sb", "1b", "1/3", "2/3", 0.4979], ["Sb", "1c", "2/3", "1/3", 0.4155], ["Sb", "3d", 0.0192, 0.1521, 0.5327], ["Sb", "3d", 0.2167, 0.7155, 0.9779], ["Sb", "3d", 0.5095, 0.2078, 0.9145], ["S", "3d", 0.1271, 0.5087, 0.2507], ["S", "3d", 0.1965, 0.1691, 0.2613], ["S", "3d", 0.5025, 0.3659, 0.6249], ["O", "3d", 0.0081, 0.8204, 0.4538], ["O", "3d", 0.0353, 0.8843, 0.1483], ["O", "3d", 0.0409, 0.4468, 0.3485], ["O", "3d", 0.1271, 0.4697, 0.0671], ["O", "3d", 0.1323, 0.6004, 0.2261], ["O", "3d", 0.2073, 0.0847, 0.267], ["O", "3d", 0.2094, 0.521, 0.3528], ["O", "3d", 0.2812, 0.2479, 0.1902], ["O", "3d", 0.4155, 0.3636, 0.581], ["O", "3d", 0.4876, 0.2698, 0.6333], ["O", "3d", 0.5365, 0.4103, 0.8081], ["O", "3d", 0.574, 0.4178, 0.4835], ["F", "3d", 0.0637, 0.2683, 0.4039], ["F", "3d", 0.0923, 0.6403, 0.8678], ["F", "3d", 0.1058, 0.0373, 0.84], ["F", "3d", 0.1061, 0.233, 0.7308], ["F", "3d", 0.1572, 0.7696, 0.1178], ["F", "3d", 0.1938, 0.429, 0.7802], ["F", "3d", 0.2309, 0.6447, 0.6708], ["F", "3d", 0.2513, 0.0714, 0.6484], ["F", "3d", 0.4028, 0.214, 1.0081], ["F", "3d", 0.4138, 0.1031, 0.7677], ["F", "3d", 0.4737, 0.1049, 0.0856], ["F", "3d", 0.5592, 0.2782, 0.2438]], "relaxed_in": "LDA", "starting_structure": "one from the Crystallography Open Database (Waskowska and Lis, Acta Crystallographica C (39,1983-), 1988), to which we added H by geometry, and in which we moved one misplaced Sb site", "before_relaxation": {"space_group": "P3", "cell": {"a": 17.07, "c": 7.515}, "sites": [["N", "3d", 0.0291, 0.2685, 0], ["N", "3d", 0.0606, 0.4868, 0.6887], ["N", "3d", 0.131, 0.7407, 0.4645], ["N", "3d", 0.2683, 0.2304, 0.7914], ["N", "3d", 0.3896, 0.12, 0.3543], ["N", "3d", 0.4556, 0.3905, 0.1487], ["H", "3d", 0.0015, 0.5717, 0.1552], ["H", "3d", 0.0134, 0.2389, 0.1181], ["H", "3d", 0.0231, 0.7862, 0.7935], ["H", "3d", 0.0321, 0.2271, 0.9116], ["H", "3d", 0.0649, 0.4764, 0.5604], ["H", "3d", 0.0701, 0.6901, 0.4951], ["H", "3d", 0.0831, 0.5519, 0.7094], ["H", "3d", 0.0885, 0.3248, 0.0068], ["H", "3d", 0.0976, 0.4678, 0.7576], ["H", "3d", 0.1286, 0.7973, 0.4541], ["H", "3d", 0.1507, 0.7278, 0.3498], ["H", "3d", 0.1744, 0.7477, 0.559], ["H", "3d", 0.2539, 0.1733, 0.7308], ["H", "3d", 0.288, 0.2295, 0.9149], ["H", "3d", 0.3011, 0.0178, 0.9634], ["H", "3d", 0.3174, 0.2821, 0.7264], ["H", "3d", 0.3272, 0.1076, 0.3327], ["H", "3d", 0.391, 0.0629, 0.3463], ["H", "3d", 0.4074, 0.3271, 0.1287], ["H", "3d", 0.4094, 0.1465, 0.4744], ["H", "3d", 0.4307, 0.1632, 0.2639], ["H", "3d", 0.4545, 0.0033, 0.7273], ["H", "3d", 0.4872, 0.3947, 0.2617], ["H", "3d", 0.4993, 0.4105, 0.0491], ["Sb", "1a", 0, 0, 0.0077], ["Sb", "1b", "1/3", "2/3", 0.4666], ["Sb", "1c", "2/3", "1/3", 0.3711], ["Sb", "3d", 0.0239, 0.1556, 0.514], ["Sb", "3d", 0.2175, 0.7233, 0.9621], ["Sb", "3d", 0.5045, 0.199, 0.8701], ["S", "3d", 0.1272, 0.5138, 0.2346], ["S", "3d", 0.1971, 0.1687, 0.2434], ["S", "3d", 0.4978, 0.3628, 0.6027], ["O", "3d", 0.0105, 0.8224, 0.4264], ["O", "3d", 0.0339, 0.8732, 0.1232], ["O", "3d", 0.0396, 0.4502, 0.3115], ["O", "3d", 0.1317, 0.4834, 0.0532], ["O", "3d", 0.1349, 0.6034, 0.2238], ["O", "3d", 0.1972, 0.0808, 0.2483], ["O", "3d", 0.2011, 0.5183, 0.3431], ["O", "3d", 0.2824, 0.2392, 0.1832], ["O", "3d", 0.4187, 0.3699, 0.5562], ["O", "3d", 0.4739, 0.2661, 0.6073], ["O", "3d", 0.5281, 0.4014, 0.783], ["O", "3d", 0.5714, 0.4124, 0.4723], ["F", "3d", 0.063, 0.2652, 0.3803], ["F", "3d", 0.0971, 0.6531, 0.8515], ["F", "3d", 0.1016, 0.0297, 0.8492], ["F", "3d", 0.1081, 0.2343, 0.6973], ["F", "3d", 0.163, 0.7776, 0.0988], ["F", "3d", 0.189, 0.4282, 0.776], ["F", "3d", 0.2374, 0.6546, 0.6256], ["F", "3d", 0.2452, 0.0628, 0.6238], ["F", "3d", 0.4, 0.2003, 0.9679], ["F", "3d", 0.4201, 0.0981, 0.7242], ["F", "3d", 0.4756, 0.1054, 0.0465], ["F", "3d", 0.5625, 0.282, 0.2136]]}}, "notes_on_the_results": {"notes": ["Relaxed (NH₄)₆Sb₄(SO₄)₃F₁₂: space group P3, 183 atoms in the primitive cell, 9.55 Å³ per atom, 3.17 g/cm³", "Neighbours: N1, N2, N3, N4, N5 and N6 have 4 H at 1.04 to 1.05 Å. H1, H2, H6, H8, H10, H14, H16, H17, H18, H23 and H24 have 1 N at 1.04 to 1.05 Å, and face 1 O at 1.76 to 1.93 Å (N–H···O 145 to 176°). H3, H4, H7, H12 and H22 have 1 N at 1.04 to 1.05 Å, and face 1 F at 1.68 to 1.75 Å (N–H···F 154 to 177°). H5 and H19 have 1 N at 1.04 to 1.05 Å, and face 1 O at 1.67 to 1.72 Å (N–H···O 157 to 168°). H9, H11, H13, H15, H20 and H21 have 1 N at 1.04 Å, and face 1 F at 1.75 to 1.95 Å (N–H···F 152 to 177°). Sb1, Sb2 and Sb3 have 3 F at 1.99 to 2.00 Å and 3 O at 2.48 to 2.60 Å [more O from 3.06 Å]. Sb4, Sb5 and Sb6 have 4 F (3 at 1.93 to 2.01 and 1 at 2.56 to 2.62 Å) and 2 O at 2.41 to 2.50 Å. S1, S2 and S3 have 4 O at 1.46 to 1.50 Å. O1, O2, O4, O5, O6, O7, O10, O11 and O12 have 1 S at 1.47 to 1.50 Å and 1 Sb at 2.41 to 2.60 Å (S–O–Sb 110 to 127°). O3, O8 and O9 have 1 S at 1.46 to 1.47 Å. F1, F9 and F11 have 1 Sb at 1.93 to 1.96 Å. F2, F5, F6, F8 and F10 have 1 H at 1.70 to 1.78 Å on another atom and 1 Sb at 1.93 to 2.00 Å. F3 and F7 have 2 Sb (1 at 2.00 and 1 at 2.56 to 2.60 Å) (136 to 137° apart). F4 has 2 H at 1.68 and 1.72 Å on other atoms and 1 Sb at 2.01 Å. F12 has 1 H at 1.91 Å on another atom and 2 Sb at 1.99 and 2.62 Å (Sb–F–Sb 142°).", "The strongest bonds, judged by their lengths, form separate Sb₄S₃O₁₂F₁₂, Sb₃S₃O₁₂F₉, NH₄ and SbF₃ groups, and the shortest contact between those is H–O at 1.67 Å. Between atoms other than H it is Sb–F at 2.56 Å.", "DFT ends in this structure from the starting structure. From a learned potential's guess it ends with 87 of the 183 atoms over 0.15 Å from their places here, by up to 1.16 Å for H. That is 125 meV higher for all 183 atoms together.", "Formation energy: −1.488 eV per atom, from N₂ molecules, H₂ molecules, rhombohedral Sb (space group R-3m), orthorhombic S₈ (space group Fddd), O₂ molecules and F₂ molecules.", "Magnetism: no moments survive from a start with parallel spins.", "Band gap (LDA): 4.01 eV, direct, at Γ. The valence bands are as high at M, to within 0.01 eV."]}, "run_times": {"this_calculation": ["The learned potential PET-MAD, first guess at the structure, which DFT may not use (183 atoms): 2.9 min on 4 vCPUs (Intel Xeon).", "LDA single point, 2 runs (183 atoms, 9 k-points, spin-polarised): 48 to 68 s each on 16 vCPUs.", "LDA relaxation, 5 runs (183 atoms): from 50 s (24 k-points, 2 steps) to 1.8 min (9 k-points, 12 steps) on 16 vCPUs (AMD EPYC), summing to 6.3 min.", "LDA single point with band energies, 2 runs (183 atoms, 6 k-points): 1.9 min (bands at 26 k-points) and 2.8 min (bands at 20 k-points) on 16 vCPUs.", "Together these used 3.6 vCPU-hours."]}}